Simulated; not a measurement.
{"formula": "Li2O", "space_group": "Fm-3m", "property": "the gap in a hybrid made for molecules, with unscreened exchange at long range", "method": {"name": "a long-range corrected hybrid, starting from the crystal as relaxed in r²SCAN", "program": "dft", "settings": {"hybrid": "LC-wPBE"}, "run_in": "LC-ωPBE", "as_run": ["The DFT code calculated the crystal as relaxed in r²SCAN, with no atom moved, in LC-ωPBE, which has no exact exchange at short range and 100% at long range, on PBE."], "in_general": "CAM-B3LYP (Yanai et al., 2004) and LC-ωPBE (Vydrov and Scuseria, 2006) lack a crystal's screening. Spin–orbit coupling and zero-point motion are left out. Allowing for those, in our tests CAM-B3LYP's gaps were 1 to 3 eV too wide in semiconductors and main-group oxides, and LC-ωPBE's 4 to 5, reaching 5 and 7 with partly filled d shells. CAM-B3LYP was within about 1 eV in alkali halides and alkaline-earth fluorides. The DFT code gives the levels and the moments. Our own scripts find the band edges, taking levels between the k-mesh's points from a like hybrid of shorter range."}, "notes": ["The DFT code calculated the crystal as relaxed in r²SCAN, with no atom moved, in LC-ωPBE, which has no exact exchange at short range and 100% at long range, on PBE."], "values": {"band_gap_by_LC-ωPBE_in_eV": 11.95}, "structure": {"cell": {"a": 4.573}, "sites": [["Li", "8c", 0.25, 0.25, 0.25], ["O", "4a", 0, 0, 0]], "relaxed_in": "r²SCAN", "starting_structure": "a measured one from the Crystallography Open Database"}, "notes_on_the_results": {"notes": ["Band gap (LC-ωPBE): 11.95 eV, indirect, from Γ to X. The least direct gap is 12.67 eV, at Γ. r²SCAN's own gap is 5.77 eV, and its least direct gap is 6.20 eV."]}, "run_times": {"this_calculation": ["LC-ωPBE single point (3 atoms, 6×6×6 k-mesh): 5 s on 16 vCPUs (Intel Xeon).", "The DFT code, double-range-separated hybrid single point with band energies (3 atoms, 6×6×6 k-mesh, bands at 1 k-point): 3 s on 16 vCPUs (Intel Xeon).", "Together these used 2.1 vCPU-minutes."]}}